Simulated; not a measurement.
{"formula": "Sr3Mn2TaO9", "space_group": "P-3m1", "property": "phonon spectrum", "method": {"name": "harmonic phonons by finite displacements in r²SCAN+U", "program": "Our DFT code for the forces and phonopy 4.13 for the interpolation, with our own scripts for the force constants and sums", "known_error": "In our tests of r²SCAN, 11 of 136 crystals with a measured structure had an imaginary mode, and in 7 crystals whose lowest mode was at 20i to 73i cm⁻¹, VASP's lay within 9 cm⁻¹ of it."}, "notes": ["The force constants are from frozen waves at 6 distinct wavevectors, on a superlattice that is at least 10 Å across.", "Its magnetic state has less symmetry than its space group, as has any distortion that comes with it, which can split modes, and where it makes two kinds of one named point, the softer is listed.", "The LO–TO splitting is from Born charges and ε∞ found by perturbation theory in our DFT code with PBEsol+U, on the crystal as relaxed in PBEsol+U, with a U of 3.9 eV on Mn, so the longitudinal modes and the highest frequency are less sure than the rest.", "The zone's boundary is listed only where a wave doubles the cell.", "The dispersion's lines are in the reciprocal axes of the conventional cell, and run from Γ up to the wave that doubles the primitive cell. A point with * is interpolated, which is least sure for the lowest branches, and can make a real mode imaginary. At ζ = 0 the longitudinal modes have their shift for that direction. The moments make some equivalent directions unlike. Each line is only one of those, and its indices don't say which.", "A negative frequency is an imaginary one.", "The values leave out spin–orbit coupling.", "The remaining notes are on the crystal's structure and ground state.", "In our tests on oxides, the gap in r²SCAN with a U missed measured ones by 0.5 eV on average, and was about as often too wide as too narrow.", "r²SCAN+U can choose the wrong magnetic order, or give one to a crystal that really has none."], "caution": "Some of these results are doubtful; see the notes after them.", "structure": {"cell": {"a": 5.527, "c": 6.793}, "sites": [["Sr", "1a", 0, 0, 0], ["Sr", "2d", "1/3", "2/3", 0.3197], ["Mn", "2d", "1/3", "2/3", 0.8409], ["Ta", "1b", 0, 0, 0.5], ["O", "3e", 0.5, 0, 0], ["O", "6i", 0.1676, 0.8324, 0.6683]], "relaxed_in": "r²SCAN+U (U = 1.7 eV on Mn)", "starting_structure": "a calculated one from the Alexandria database"}, "values": {"has_imaginary_modes": true, "most_imaginary_frequency_cm-1": -258, "most_imaginary_at": "Γ", "highest_frequency_cm-1": 881, "optical_frequencies_at_gamma_cm-1": [-258, 106, 111, 115, 115, 117, 120, 122, 136, 137, 138, 142, 144, 145, 155, 168, 251, 253, 258, 266, 277, 282, 292, 323, 339, 339, 356, 373, 392, 395, 416, 420, 437, 455, 510, 570, 585, 589, 619, 630, 679, 869], "frequencies_at_zone_boundary_cm-1": {"L": [-238, 95, 99, 101, 104, 112, 115, 120, 132, 142, 145, 146, 167, 171, 177, 196, 197, 201, 222, 268, 280, 280, 282, 290, 298, 310, 312, 326, 329, 353, 374, 390, 390, 404, 445, 460, 485, 546, 555, 576, 580, 625, 658, 778, 848], "M": [-201, -63, 95, 96, 101, 105, 112, 116, 123, 132, 135, 145, 180, 182, 186, 191, 218, 220, 234, 246, 247, 273, 288, 291, 294, 306, 323, 334, 344, 358, 373, 375, 419, 427, 446, 454, 461, 512, 543, 572, 610, 638, 644, 780, 852], "A": [-123, -92, -43, -43, 78, 78, 92, 97, 119, 125, 135, 141, 144, 149, 150, 155, 177, 198, 229, 232, 235, 255, 263, 309, 309, 322, 323, 331, 346, 374, 375, 387, 421, 422, 432, 444, 462, 510, 572, 579, 611, 638, 657, 781, 865]}, "dispersion_cm-1": {"(ζ, 0, 0)": {"ζ = 0": [-258, 0, 0, 0, 106, 111, 115, 116, 117, 120, 122, 137, 137, 138, 144, 145, 152, 159, 168, 251, 258, 264, 272, 278, 288, 305, 323, 339, 356, 373, 383, 394, 415, 416, 420, 437, 455, 510, 573, 586, 619, 630, 673, 701, 869], "ζ = 1/4*": [-154, 61, 68, 85, 105, 111, 114, 117, 121, 125, 131, 140, 147, 153, 158, 168, 190, 199, 203, 234, 257, 263, 271, 287, 295, 314, 324, 335, 345, 362, 386, 398, 401, 418, 432, 450, 464, 504, 558, 571, 611, 632, 695, 729, 861], "ζ = 1/2": [-47, 61, 92, 96, 102, 108, 110, 113, 119, 129, 143, 149, 165, 176, 195, 201, 210, 215, 233, 241, 257, 257, 283, 303, 311, 321, 323, 335, 344, 347, 381, 386, 391, 421, 450, 452, 474, 545, 562, 568, 570, 617, 697, 771, 847]}, "(ζ, ζ, 0)": {"ζ = 0": [-257, 0, 0, 0, 106, 111, 115, 116, 117, 121, 122, 137, 138, 140, 144, 145, 152, 156, 170, 252, 258, 260, 270, 277, 288, 319, 323, 339, 356, 373, 384, 393, 413, 416, 420, 438, 455, 510, 579, 587, 619, 630, 661, 704, 869], "ζ = 1/3*": [-81, 99, 99, 102, 103, 107, 113, 123, 127, 134, 138, 151, 163, 167, 168, 174, 239, 244, 245, 249, 259, 265, 283, 299, 309, 310, 320, 323, 357, 366, 369, 384, 392, 406, 454, 464, 466, 495, 572, 576, 605, 621, 698, 757, 846], "ζ = 1/2": [-47, 61, 92, 96, 102, 108, 110, 113, 119, 129, 143, 149, 165, 176, 195, 201, 210, 215, 233, 241, 257, 257, 283, 303, 311, 321, 323, 335, 344, 347, 381, 386, 391, 421, 450, 452, 474, 545, 562, 568, 570, 617, 697, 771, 847]}, "(0, 0, ζ)": {"ζ = 0": [-229, 0, 0, 0, 106, 111, 115, 115, 117, 120, 122, 136, 137, 138, 142, 144, 155, 162, 173, 253, 258, 260, 270, 277, 287, 318, 323, 339, 356, 373, 389, 392, 416, 416, 420, 439, 455, 510, 574, 589, 619, 621, 630, 786, 869], "ζ = 1/4*": [-181, -38, 48, 49, 63, 67, 85, 106, 108, 118, 125, 134, 139, 142, 145, 163, 172, 192, 192, 253, 255, 256, 263, 284, 298, 319, 326, 330, 360, 378, 379, 386, 419, 422, 429, 433, 462, 510, 574, 584, 609, 634, 643, 783, 867], "ζ = 1/2": [-123, -92, -43, -43, 78, 78, 92, 97, 119, 125, 135, 141, 144, 149, 150, 155, 177, 198, 229, 232, 235, 255, 263, 309, 309, 322, 323, 331, 346, 374, 375, 387, 421, 422, 432, 444, 462, 510, 572, 579, 611, 638, 657, 781, 865]}}, "density_of_states": {"bin_width_cm-1": 50, "percent_of_modes": [0, 6, 18, 10, 8, 9, 11, 8, 6, 5, 2, 5, 3, 2, 0, 2, 1, 1], "percent_imaginary": 2.4}, "mean_frequency_cm-1": null, "zero_point_energy_meV_per_atom": null, "vibrational_entropy_J_per_K_mol_atoms": null, "isochoric_heat_capacity_J_per_K_mol_atoms": null}, "ground_state": {"method": "r²SCAN+U", "program": "our DFT code", "energy_above_hull_meV_per_atom": 0, "magnetic_order": "antiferromagnetic"}, "notes_on_the_results": {"notes": ["There are imaginary modes at 5 of the 6 wavevectors that were calculated. The lowest calculated mode is 258i cm⁻¹ at Γ. It has 99% of its kinetic energy on O. O moves furthest. So the crystal, as calculated, would distort at 0 K.", "The optical frequencies at Γ are without the shift of the longitudinal modes, which takes none above the highest.", "The sums over the modes don't count as values, since they need every mode to be real. With every imaginary mode, which is 2.4% of all, taken as a real one of the same size, the sums over the zone give a mean frequency of 313 cm⁻¹, a zero-point energy of 58.1 meV per atom, and at 298 K an entropy of 22.6 and a heat capacity of 20.1 J/(K·mol of atoms). The lowest gap in the spectrum runs from 786 to 838 cm⁻¹.", "The forces are those of its calculated antiferromagnetic order at 0 K.", "The remaining notes are on the crystal's structure and ground state.", "In its magnetic order, a distortion strains the crystal by up to 2.6% and shifts atoms by up to 0.06 Å, which is averaged out in the structure that is given."]}, "run_times": {"this_property": ["Our DFT code, r²SCAN+U single point, 130 runs (spin-polarised): from 32 s (30 atoms, 144 k-points) to 2.1 min (60 atoms, 72 k-points) on 16 vCPUs (AMD EPYC), summing to 2.9 h.", "Our DFT code, PBEsol+U single point (30 atoms, 32 k-points, spin-polarised): 21 s on 4 vCPUs (AMD EPYC).", "Our DFT code, PBEsol+U single point, 2 runs (30 atoms, spin-polarised): 18 s (120 k-points) and 20 s (128 k-points) on 16 vCPUs (AMD EPYC).", "Our DFT code, PBEsol+U relaxation (30 atoms, 60 k-points, spin-polarised, 8 steps): 37 s on 16 vCPUs (AMD EPYC).", "Our DFT code, PBEsol+U single point with band energies, 3 runs (30 atoms, 120 k-points, spin-polarised): from 24 s (bands at 10 k-points) to 55 s (bands at 135 k-points) on 16 vCPUs (AMD EPYC), summing to 2.0 min.", "Our DFT code, PBEsol+U DFPT permittivity and Born charges with their ground state (30 atoms, 72 k-points, 480-point k-mesh for the density and further k-points of its own for the field's response, spin-polarised): 6.6 min on 32 vCPUs (Intel Xeon).", "phonopy, phonon spectrum and thermal properties from given force constants (15 atoms): 8 s on 4 vCPUs (AMD EPYC).", "phonopy, phonon density of states from given force constants (15 atoms): 4 s on 4 vCPUs (AMD EPYC).", "phonopy, phonon dispersion from given force constants (15 atoms): 2 s on 4 vCPUs (AMD EPYC).", "Together these used 50 vCPU-hours."]}}